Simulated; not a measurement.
{"step": "TaF3* → TaF2* + F*", "face": "Al₃Ta(110)", "about": "Part of a network of reactions for the thermal atomic layer deposition of Al3Ta on itself. The slab was cut from the crystal at rev-vdW-DF2's lattice (a = 3.846, c = 8.550 Å), and is 8.1 Å thick, with its lowest 57% of atoms held and Al outermost. In rev-vdW-DF2 it had the lowest surface energy of 23 endings of 9 low-index faces that aren't polar, each in its smallest cell, at chemical potentials midway between those of the film's equilibria with its two neighbouring solids. In rev-vdW-DF2's tests of this slab with Cl, CO and an adatom, a finer k-mesh than the energies' moved an energy of adsorption by up to 0.01 eV (0.7%), a wider cell (where the site was the same) by 0.01 eV (0.6%), and more held layers by 0.04 eV (2.3%), where the percentages are of those energies' mean size.", "method": "Plane-wave PAW DFT in our DFT code. rev-vdW-DF2 made the structures and vibrations, from starts that learned potentials proposed, and r²SCAN+rVV10, optB88-vdW and RPBE are single points on those structures. optB88-vdW is close kin to rev-vdW-DF2, so their agreement shows little, and RPBE has no dispersion, so it binds large fragments too weakly. A star marks what is adsorbed. Each fragment is alone in its cell on a clean face, where a film that grows is crowded and rough. Energies are electronic, with no zero-point energy unless they say so. The slab is Al66Ta18, with its lowest 48 atoms held, in a cell of 1.40 nm² by 25 Å, with a dipole correction. Its k-mesh is 2×2 shifted for structures and 3×3 for energies, which are extrapolated from a Gaussian smearing of 0.2 eV. Each energy had a search for lower electronic states. rev-vdW-DF2's also tested for a magnet, and the other methods have spin only where it found one. Wavenumbers are with the slab held still, so by the reduced mass the stretch of a bond to one of its atoms is too low, by up to about half where that atom is much the lighter. Reactants and products are each at their lowest found, and apart, from runs that aren't among those timed here. Free molecules and solids were relaxed in rev-vdW-DF2 too, in cells and meshes of their own, and each method has one cutoff for them and the slab. Atoms count as bonded within 1.22 times the sum of their covalent radii plus 0.1 Å, and hollows of different stacking aren't told apart.", "search": "The learned potential PET-MAD began 18 scans and 40 guesses with the bonds half made, and refined the lowest, which it also tried at 24 other places. Another learned potential climbed from 32 copies of the lowest tops. DFT tried 5 of the lowest paths, and a lower one may exist. Moves between sites and conformers are taken to be faster than the step. One calculator jumped between all these structures, which is the likely cause of any warning on its trajectory's energy.", "known_errors": ["Against 15 barriers of small molecules on Ru, Rh, Ir and NiAl, derived from measurements (three are those of functionals that match molecular beams, one of them RPBE), the mean absolute error was 0.41 eV (46% of the mean size) in rev-vdW-DF2, 0.50 (55%) in r²SCAN+rVV10, 0.35 (39%) in optB88-vdW and 0.16 (18%) in RPBE. On average rev-vdW-DF2 put the 7 from the gas 0.56 eV (77%) too low, the 5 splittings on the surface 0.29 eV (31%) too low and the 3 recombinations 0.28 eV (22%) too high. In rev-vdW-DF2, 29 differences between them of over 0.2 eV (0.87 on average) were 58% off, and 86% had the right sign. So rev-vdW-DF2 missed our pass mark (0.2 eV and 25%, with differences under 50% off and 85% right in sign). RPBE met it. Trends between faces are barely tested. No measured case had a halogen, a precursor or a large ligand, or was on Mo or a silicide.", "In all 26 whole reactions that were checked against tabulated enthalpies (of metal halides, carbonyls and RuO₄), all four methods put the way from the gaseous precursor to the film too far uphill, by a mean 1.6 to 1.9 eV a molecule (47% to 57% of the mean size). Their spread doesn't show this error, and how it's shared among the steps is unknown.", "A random 162 steps were searched again on PET-MAD alone, about three times as hard and from another seed. In rev-vdW-DF2 its top was over 0.1 eV lower (about 14% of a typical barrier) in 24, and that much higher in 11. Only 10 of the lower ones were converged saddles that lead to the products, and those were at most 0.5 eV lower.", "As a test of the program alone, VASP made r²SCAN+rVV10 single points on the same structures for 1099 steps of smaller fragments without spin. Its barriers differed from our DFT code's by a mean 0.004 eV (0.6% of their mean size), and by at most 0.03."], "outcome": "The top is a saddle that was converged on DFT's forces, with a negative curvature along its mode. DFT relaxations from its two sides gave the structures before and after it. Those could stop at 0.05 eV/Å, so either may be a shelf and no true minimum.", "top_above_the_reactants_eV": {"rev-vdW-DF2": 0.36, "r²SCAN+rVV10": 0.46, "optB88-vdW": 0.36, "RPBE": 0.27, "range": "0.19 eV, 52% of their mean size (0.10 eV without RPBE)"}, "top_above_the_free_molecule_eV": {"rev-vdW-DF2": -2.99, "r²SCAN+rVV10": -3.19, "optB88-vdW": -3.02, "RPBE": -2.11, "range": "1.08 eV, 38% of their mean size (0.20 eV without RPBE)", "signs": "agree"}, "reaction_energy_eV": {"rev-vdW-DF2": 0.27, "r²SCAN+rVV10": 0.36, "optB88-vdW": 0.3, "RPBE": -0.01, "range": "0.37 eV, 157% of their mean size (0.09 eV without RPBE)", "signs": "too near zero to tell"}, "rates": {"about": "By transition-state theory, at kT/h over the highest in free energy of the top and the two sides, with no tunnelling, diffusion or count of equivalent paths. Where two fragments meet, a constant is per site, and is to be multiplied by both coverages. The adsorbate's atoms vibrate harmonically on a rigid slab, with imaginary modes and those under 50 cm⁻¹ raised to that, which understates the entropy of what is loosely bound.", "°C": [200, 300, 400], "forward": {"rev-vdW-DF2_zero_point_change_to_the_top_eV": -0.01, "rev-vdW-DF2_prefactor_over_the_top_at_300_°C_per_s": "1.0e+13", "log10_rate_constant_per_s": {"rev-vdW-DF2": [9.3, 9.9, 10.4], "r²SCAN+rVV10": [8.3, 9.1, 9.7], "optB88-vdW": [9.2, 9.9, 10.4], "RPBE": [10.2, 10.7, 11.1], "range": [1.9, 1.6, 1.4], "range_without_RPBE": [1.0, 0.8, 0.7]}}, "backward": {"rev-vdW-DF2_zero_point_change_to_the_top_eV": 0.0, "rev-vdW-DF2_prefactor_over_the_top_at_300_°C_per_s": "1.1e+12", "log10_rate_constant_per_s": {"rev-vdW-DF2": [11.1, 11.3, 11.4], "r²SCAN+rVV10": [11.0, 11.2, 11.3], "optB88-vdW": [11.4, 11.5, 11.6], "RPBE": [9.1, 9.6, 9.9], "range": [2.3, 1.9, 1.7], "range_without_RPBE": [0.4, 0.3, 0.3]}}, "from_the_gas": {"about": "Of an ideal gas that is trapped at every collision, and then either leaves or takes this step, on 15 sites a nm².", "collisions_per_site_and_s_at_10_Pa": [5200.0, 4800.0, 4400.0], "log10_chance_per_collision": {"rev-vdW-DF2": [0.0, 0.0, 0.0], "r²SCAN+rVV10": [0.0, 0.0, 0.0], "optB88-vdW": [0.0, 0.0, 0.0], "RPBE": [0.0, 0.0, 0.0], "range": [0.0, 0.0, 0.0], "range_without_RPBE": [0.0, 0.0, 0.0]}}}, "in_rev-vdW-DF2": {"apart": {"TaF3*": "Ta to 4 Al and 1 Ta; F to 1 Al (×3)", "TaF2*": "Ta to 5 Al and 1 Ta", "F*": "F to 2 Al"}, "along_the_path": {"before": {"eV_against_the_top_on_the_structures_mesh": -0.34, "parting_Ta1–F2_Å": 2.22, "bonded": "Ta to 4 Al and 1 Ta; F to 1 Al (×3)"}, "top": {"eV_against_the_top_on_the_structures_mesh": 0.0, "parting_Ta1–F2_Å": 2.82, "bonded": "Ta to 5 Al and 1 Ta; F to 2 Al; F to 1 Al"}, "after": {"eV_against_the_top_on_the_structures_mesh": -0.03, "parting_Ta1–F2_Å": 2.98, "bonded": "Ta to 5 Al and 1 Ta; F to 2 Al; F to 1 Al"}}, "at_the_top": {"bonds_to_the_slab_Å": {"Ta1–Al(s)": [2.63, 2.87, 2.97, 3.27, 3.31], "Ta1–Ta(s)": [2.63], "F2–Al(s)": [1.79, 2.31], "F4–Al(s)": [2.01]}, "own_bonds_Å": {"Ta1–F3": 1.9, "Ta1–F4": 2.02}, "bader_charge_e": -1.81, "bader_charges_e": {"Ta1": 0.63, "F2": -0.94, "F3": -0.69, "F4": -0.82}, "work_function_eV": {"clean": 4.01, "with_it": 4.28}, "d_band_centre_of_the_bonded_atoms_when_clean_eV": 0.47, "largest_move_of_a_slab_atom_Å": 0.37, "wavenumbers_cm-1": "70i 66 88 115 122 148 157 208 226 442 452 603", "structure_Å": "Ta1 0.00 0.00 1.33; F2 -0.84 -2.69 1.54; F3 -1.56 0.29 2.37; F4 1.38 -1.39 1.82; Ta(s) -0.45 -0.24 -1.25; Al(s) 2.28 -0.14 -1.06; Al(s) 0.99 -2.41 0.14; Al(s) -1.74 1.99 -0.01; Al(s) -1.85 -2.39 0.09; Al(s) 1.02 2.18 0.28"}}, "notes": ["No barrier was sought between the gas and its adsorbed state."], "run_times": ["a search for a fragment's poses with the learned potential PET-MAD (88 atoms): 772 s on 16 vCPUs (Intel Xeon).", "a search for a step's saddles with the learned potential PET-MAD (88 atoms): 615 s on 16 vCPUs (Intel Xeon).", "rev-vdW-DF2 search for a saddle and its ends in our DFT code, with the learned potential PET-MAD choosing the steps, 2 runs (88 atoms): 446 to 702 s each on 16 vCPUs (AMD EPYC, Intel Xeon).", "rev-vdW-DF2 relaxation of a slab in our DFT code (84 atoms): 35 s on 16 vCPUs (AMD EPYC).", "rev-vdW-DF2 single point on a slab in our DFT code, with a search for lower electronic states, 3 runs (84 to 88 atoms): 18 to 240 s each on 16 vCPUs (AMD EPYC).", "r²SCAN+rVV10 single point on a slab in our DFT code, with a search for lower electronic states, 2 runs (84 to 88 atoms): 126 to 512 s each on 16 vCPUs (AMD EPYC, Intel Xeon).", "optB88-vdW single point on a slab in our DFT code, with a search for lower electronic states, 2 runs (84 to 88 atoms): 29 to 161 s each on 16 vCPUs (AMD EPYC, Intel Xeon).", "RPBE single point on a slab in our DFT code, with a search for lower electronic states, 2 runs (84 to 88 atoms): 28 to 49 s each on 16 vCPUs (AMD EPYC, Intel Xeon).", "searches for saddles and their ends with a learned potential, and not DFT (88 atoms): 6 s on one shared H100.", "rev-vdW-DF2 force constants of an adsorbate by finite differences in our DFT code (88 atoms): 838 s on 16 vCPUs (Intel Xeon)."]}